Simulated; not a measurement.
{"title": "On bare rutile SnO₂(110), one Sn atom takes 3 tfac", "sort": "removal by an acid", "process": "A model of a step in thermal atomic layer etching. Materials and reagents are varied systematically, so this pair needn't be a known or workable etch.", "surface": "bare rutile SnO₂(110). The reacting atom is one of the top Sn atoms, chosen for its low coordination. It starts with 5 O as neighbours.", "notation": "Each energy is that of its equation's right side less the left, so it's negative where energy is released. What isn't in square brackets is a gas. tfac is trifluoroacetylacetonate.", "series": [{"series": "On oxides, a metal atom takes 3 tfac", "what_changes": "the surface", "here": "bare rutile SnO₂(110)"}, {"series": "On the (110) face of a rutile dioxide, a metal atom takes 3 tfac", "what_changes": "the compound", "here": "SnO₂"}, {"series": "On bare rutile SnO₂(110), one Sn atom takes 3 of an anionic ligand", "what_changes": "the ligand", "here": "tfac"}, {"series": "On bare rutile SnO₂(110), one Sn atom takes one tfac after another", "what_changes": "their number", "here": 3}], "method": {"slab": "The slab was cut from the bulk crystal, with 4 trilayers, of which the lowest 2 are held. Its back is bare and relaxed. For this record DFT relaxed all but the 72 held atoms of the slab's 144 (Sn₄₈O₉₆), in a periodic cell of 11.71 by 11.71 Å at 70° (1.29 nm²) that is 32.5 Å high.", "dft": "Plane-wave PAW DFT in our DFT code, with a cutoff of 570 eV (around which the plane waves fade out), the Γ point alone, Gaussian smearing of 0.02 eV and a dipole correction. Each gas is one molecule in a box, at the same cutoff. Structures were converged on r²SCAN+rVV10's own forces, to 0.03 eV/Å unless a doubt says otherwise, by our optimiser, in which a learned potential only chooses the next point. Each energy is then a single point with a search for lower electronic states, magnetic ones included. The values in HSE06-D3(BJ), rev-vdW-DF2, RPBE and ωB97M-V are such single points on r²SCAN+rVV10's structures, and not those methods' own minima or saddles. RPBE has no dispersion term, so can put a state that dispersion binds, as it does a large adsorbed molecule, far too high.", "search": "Each changed surface was searched with the potential PET-MAD-S 1.6, learned from r²SCAN without spin, with D3(BJ) added, in 528 relaxations from random starts, short hot dynamics, ligands placed anew, hops of anions and hops of protons. Only forms in which every ligand is whole and bonded to the reacting atom, and no other metal atom has moved by over 1.6 Å, were counted. Those counts include a deeper search, from new starts and with more moves of anions, for the surface with 2 tfac on its Sn atom and 2 H on its O atoms and the surface with 3 tfac on its Sn atom and 3 H on its O atoms. Molecules' shapes and spins were searched with the learned potential OrbMol-v2. DFT relaxed the lowest one or few of each, and its own lowest is given. A lower form may exist."}, "known_errors": ["This sort missed our check against whether acetylacetone etches oxide powders continuously, a little or not at all, which tests only an order. Over 9 cases, the energy of an atom's whole removal from one flat face in r²SCAN+rVV10 put 7 of 20 like pairs (35%) in the measured order, where the mark was 75% and chance gives 50%. So these energies alone don't tell which oxides an acid etches. No other acid was tested. Split afterwards, 4 of 6 pairs of one valence were right, but only 3 of the other 14. The likely reason is that these energies lack the entropy of the gas that is used up, and so favour a metal that takes more ligands.", "A search with twice the effort and another seed led DFT to a form of one of the changed surfaces over 0.1 eV lower in 11 of 46 repeated cases (by up to 1.33 eV). Those repeats were made without any deeper search. On halides, slabs with 1.5 to 2.1 times the atoms changed 12 cases' energies by 0.076 eV on average (2.1% of their mean size), and by at most 0.22. VASP, on the same structures and where it found the same total moments, changed 26 cases' energies by 0.035 eV on average (1.3% of their mean size), and by at most 0.18. A finer k-mesh changed 24 cases' energies by 0.007 eV on average (0.2% of their mean size), and by at most 0.08.", "With two or more ligands on the atom, one search alone can miss a far lower form. ", "Molecules and crystals passed our check of the changes between like cases, against measured or tabulated enthalpies, which include the vibrations that these energies lack. r²SCAN+rVV10's mean errors, with their shares of the enthalpies' mean size, were 0.17 eV (5%) for 19 sublimations of halides, 0.10 eV (9%) for 13 gaseous dimers and adducts, 0.31 eV (33%) for 9 gas reactions that each exchange two to four F for Cl (half of it from InF₃ alone) and 0.33 eV (35%) for 4 reactions that form gaseous acetylacetonates. In the first two groups its values mostly lie above the enthalpies. On r²SCAN+rVV10's structures the four shares were 4, 8, 50 and 52% in HSE06-D3(BJ); 11, 10, 39 and 46% in rev-vdW-DF2; 43, 42, 41 and 53% in RPBE; 4, 5, 35 and 24% in ωB97M-V.", "Energies are electronic ones, extrapolated to no smearing, with no zero-point, thermal or entropy terms and no spin–orbit coupling. They hold for this slab and coverage, and the slab's size wasn't varied for this case.", "These are differences between minima. No barrier was calculated, nor any decomposition of the ligands, and each gas is the one written molecule, though some would condense or form larger ones."], "doubts": ["Binding on this face changes with the number of layers. On the bare slab, split water is bound about 0.1 eV (6%) more weakly than with five or six.", "Some of these results are doubtful; see the notes after them."], "values": [{"quantity": "energy to take up the last ligand from its acid", "definition": "[the surface with 2 tfac on its Sn atom and 2 H on its O atoms] + Htfac → [the surface with 3 tfac on its Sn atom and 3 H on its O atoms]", "eV": {"r²SCAN+rVV10": -1.01, "HSE06-D3(BJ)": -0.78, "rev-vdW-DF2": -0.61, "RPBE": 0.84, "ωB97M-V": -1.08}, "agreement": "The 4 methods with dispersion agree on the sign, and span 0.47 eV, or 47% of r²SCAN+rVV10's value. RPBE, without dispersion, has the opposite sign to r²SCAN+rVV10."}], "notes": ["In the search for the surface with 2 tfac on its Sn atom and 2 H on its O atoms, the learned potential met a form 2.48 eV below its own lowest, in which a ligand was no longer bonded to the reacting atom, and which DFT didn't calculate. That form was passed over, so the state may be metastable.", "With 2 tfac, 1 proton lies under the surface, and no way there was calculated. So that state's energy isn't that of binding on top.", "In the search for the surface with 3 tfac on its Sn atom and 3 H on its O atoms, the learned potential met a form 2.49 eV below its own lowest, in which a ligand was no longer bonded to the reacting atom, and which DFT didn't calculate. That form was passed over, so the state may be metastable.", "With 3 tfac, the Sn atom has moved 2.2 Å from its site, and is already partly removed."], "states": {"about": "All of these are r²SCAN+rVV10's, unless a key names another method. An atom's number is its place in the cell, and a bonded neighbour is any atom within about 1.3 times the sum of the covalent radii. A slab's gap and edges are those of the whole thin slab at its k-points, surface states and underside included, so they aren't the material's own. The dipole is the whole cell's, and is positive where its positive end is on top. Numbers differ from state to state. Positions are those of the reacting atom, its ligands and their bonded neighbours, or of the atoms around a vacancy, with the vacuum along +z.", "each": [{"state": "the starting surface", "formula": "Sn₄₈O₉₆", "bonded_neighbours_Å": {"Sn116": "O104 1.98, O127 2.05, O128 2.05, O134 2.05, O133 2.05"}, "bonds_that_tie_it_to_the_surface_Å": {"Sn116": [1.98, 2.05, 2.05, 2.05, 2.05]}, "bader_charges_e": {"Sn116": 2.53}, "gap_eV": {"r²SCAN+rVV10": 1.44, "HSE06-D3(BJ)": 2.43}, "band_edges_from_the_vacuum_eV": {"r²SCAN+rVV10": {"highest_filled": -7.84, "lowest_empty": -6.4}, "HSE06-D3(BJ)": {"highest_filled": -8.65, "lowest_empty": -6.22}}, "dipole_e_Å": -0.02, "positions_Å": "O104 12.41 4.58 15.33; Sn116 12.40 4.58 17.31; O127 10.38 4.69 17.60; O128 13.00 6.52 17.60; O133 11.81 2.64 17.60; O134 14.43 4.48 17.60"}, {"state": "the surface with 2 tfac on its Sn atom and 2 H on its O atoms", "formula": "Sn₄₈C₁₀H₁₀O₁₀₀F₆", "other_starts_relaxed_by_dft_lie_higher_by_eV": [0.0, 0.0, 0.36], "bonded_neighbours_Å": {"Sn116": "O133 2.05, O170 2.06, O134 2.07, O128 2.08, O127 2.16, O155 2.23", "H145": "O144 0.97", "H160": "O104 0.98"}, "bonds_that_tie_it_to_the_surface_Å": {"Sn116": [2.05, 2.07, 2.08, 2.16]}, "ligands'_bonds_to_metal_atoms_Å": ["tfac: O146–Sn117 2.14, O155–Sn116 2.23", "tfac: O161–Sn115 2.12, O170–Sn116 2.06"], "rise_from_its_starting_place_Å": 0.9, "bader_charges_e": {"Sn116": 2.62, "O146": -1.26, "O155": -1.26, "O161": -1.24, "O170": -1.25, "sum over the ligands": -1.43}, "gap_eV": {"r²SCAN+rVV10": 1.2, "HSE06-D3(BJ)": 1.95}, "dipole_e_Å": 0.9}, {"state": "the surface with 3 tfac on its Sn atom and 3 H on its O atoms", "formula": "Sn₄₈C₁₅H₁₅O₁₀₂F₉", "other_starts_relaxed_by_dft_lie_higher_by_eV": [0.36, 0.38, 0.47], "bonded_neighbours_Å": {"Sn116": "O140 2.03, O162 2.04, O133 2.05, O155 2.07, O134 2.09, O176 2.17", "H145": "O144 0.97", "H160": "O104 0.98", "H161": "O143 0.98"}, "bonds_that_tie_it_to_the_surface_Å": {"Sn116": [2.03, 2.05, 2.09]}, "ligands'_bonds_to_metal_atoms_Å": ["tfac: O146–Sn117 2.21, O155–Sn116 2.07", "tfac: O162–Sn116 2.04, O171–Sn115 2.14", "tfac: O176–Sn116 2.17, O185–Sn119 2.19"], "rise_from_its_starting_place_Å": 1.83, "bader_charges_e": {"Sn116": 2.65, "O146": -1.25, "O155": -1.26, "O162": -1.23, "O171": -1.25, "O176": -1.23, "O185": -1.25, "sum over the ligands": -2.15}, "gap_eV": {"r²SCAN+rVV10": 1.47, "HSE06-D3(BJ)": 2.2}, "band_edges_from_the_vacuum_eV": {"r²SCAN+rVV10": {"highest_filled": -6.35, "lowest_empty": -4.89}, "HSE06-D3(BJ)": {"highest_filled": -6.87, "lowest_empty": -4.67}}, "dipole_e_Å": 1.0, "positions_Å": "O104 12.40 4.56 15.39; Sn115 9.85 2.87 17.44; Sn116 13.11 3.53 19.14; Sn117 14.89 6.42 17.47; Sn118 17.62 8.21 17.31; Sn119 16.23 -0.89 17.45; O133 11.89 2.61 17.78; O134 14.42 4.44 17.80; O140 14.32 1.96 18.76; O143 10.53 7.28 18.91; O144 13.13 9.20 18.93; H145 13.60 8.53 19.45; O146 14.90 6.89 19.63; C147 15.82 6.74 20.50; C148 16.55 8.04 20.85; F149 17.31 7.97 21.94; F150 17.41 8.40 19.82; F151 15.69 9.04 20.99; C152 16.22 5.60 21.15; C153 15.51 4.38 21.06; C154 16.02 3.14 21.70; O155 14.35 4.39 20.55; H156 17.11 5.64 21.78; H157 15.98 2.33 20.96; H158 15.34 2.86 22.52; H159 17.03 3.25 22.07; H160 12.02 4.99 16.19; H161 11.08 6.55 19.24; O162 11.81 4.86 20.00; C163 11.21 4.87 21.15; C164 11.82 5.87 22.14; F165 12.84 5.30 22.81; F166 12.30 6.94 21.51; F167 10.94 6.29 23.06; C168 10.09 4.19 21.52; C169 9.41 3.28 20.65; C170 8.07 2.73 21.02; O171 9.95 2.93 19.58; H172 9.67 4.39 22.49; H173 8.04 1.67 20.78; H174 7.31 3.24 20.41; H175 7.85 2.89 22.08; O176 12.72 2.10 20.73; C177 13.10 1.07 21.36; C178 12.10 0.90 22.55; F179 12.20 1.97 23.36; F180 10.84 0.86 22.08; F181 12.27 -0.19 23.31; C182 14.14 0.12 21.36; C183 15.22 -0.45 20.60; C184 16.01 -1.54 21.27; O185 15.58 -0.17 19.42; H186 14.04 -0.47 22.26; H187 17.07 -1.27 21.23; H188 15.91 -2.46 20.69; H189 15.71 -1.73 22.30"}, {"state": "Htfac", "formula": "C₅H₅O₂F₃", "bonded_neighbours_Å": {"H1": "O11 1.02"}, "bader_charges_e": {"H1": 0.65, "O11": -1.19}}]}, "notes_on_the_results": {"doubts": ["In the surface with 2 tfac on its Sn atom and 2 H on its O atoms the ligands come within 2.9 Å of their periodic images, so its energy is that of a crowded layer.", "In the surface with 3 tfac on its Sn atom and 3 H on its O atoms the ligands come within 2.6 Å of their periodic images, so its energy is that of a crowded layer."]}, "run_times": ["r²SCAN+rVV10 relaxation in our DFT code, with the learned potential PET-MAD choosing the steps, 9 runs (144 to 189 atoms): 77 to 380 s each on 16 vCPUs (AMD EPYC, Intel Xeon).", "r²SCAN+rVV10 single point in our DFT code, with a search for lower electronic states, 9 runs (144 to 189 atoms): 75 to 454 s each on 16 vCPUs (AMD EPYC, Intel Xeon).", "search for low forms with the learned potential PET-MAD and D3(BJ), 7 runs (147 to 189 atoms): 2,015 to 6,417 s each on 16 vCPUs (AMD EPYC, Intel Xeon).", "search for low forms with the learned potential PET-MAD and D3(BJ) (144 atoms): 1,638 s on 32 vCPUs (Intel Xeon).", "rev-vdW-DF2 single point in our DFT code, with a search for lower electronic states, 3 runs (144 to 189 atoms): 55 to 294 s each on 16 vCPUs (AMD EPYC, Intel Xeon).", "RPBE single point in our DFT code, with a search for lower electronic states, 3 runs (144 to 189 atoms): 53 to 138 s each on 16 vCPUs (AMD EPYC, Intel Xeon).", "HSE06-D3(BJ) single point in our DFT code, with a search for lower electronic states (144 atoms): 14 s on one H200.", "ωB97M-V single point in our DFT code, with a search for lower electronic states (144 atoms): 31 s on one H200.", "HSE06-D3(BJ) single point in our DFT code, with a search for lower electronic states, 2 runs (174 to 189 atoms): 21 s each on one H100.", "ωB97M-V single point in our DFT code, with a search for lower electronic states, 2 runs (174 to 189 atoms): 53 to 57 s each on one H100.", "search for a molecule's low forms with the learned potential OrbMol-v2 (15 atoms): 101 s on 8 vCPUs (AMD EPYC).", "r²SCAN+rVV10 relaxation of a molecule in our DFT code, with the learned potential OrbMol-v2 choosing the steps (15 atoms): 47 s on 16 vCPUs (AMD EPYC).", "r²SCAN+rVV10 single point of a molecule in our DFT code, with a search for lower electronic states (15 atoms): 43 s on 16 vCPUs (AMD EPYC).", "rev-vdW-DF2 single point of a molecule in our DFT code, with a search for lower electronic states (15 atoms): 20 s on 16 vCPUs (AMD EPYC).", "RPBE single point of a molecule in our DFT code, with a search for lower electronic states (15 atoms): 10 s on 16 vCPUs (AMD EPYC).", "HSE06-D3(BJ) single point of a molecule in our DFT code, with a search for lower electronic states (15 atoms): 19 s on one H200.", "ωB97M-V single point of a molecule in our DFT code, with a search for lower electronic states (15 atoms): 22 s on one H200."]}